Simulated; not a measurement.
{"material": "amorphous Hf₀.₉Nd₀.₁O₁.₉₅ on 4H-SiC", "family": "amorphous insulators on GaN and silicon carbide", "design": {"channel": "4H-SiC", "host": "Hf", "guest": "Nd", "share": 0.1, "nitrogen": 0}, "what": "one periodic stack of amorphous Hf₀.₉Nd₀.₁O₁.₉₅ and 4H-SiC(0001), with two interfaces", "formula": "Hf32Nd4C120H24O82Si120", "method": "Quenched from the melt with the learned potential PET-MAD, and partly relaxed in r²SCAN (our DFT code) with the channel's inner planes held. The barriers use this stack's line-up, HSE06 edges for the channel, and dielectric-dependent PBE0 edges for the vibrating glass. The channel is two mirrored halves, whose backs are capped with hydrogen and face each other across a gap.", "check_against_measurements": {"summary": "Barriers for holes were compared with 18 photoemission values from three groups, mostly of simple oxides on GaN. A change of insulator within one group's values was 0.63 eV off, against 1.03 eV for predicting no change, but among the metal oxides alone it was hardly better than predicting no change. Barriers for electrons failed the same check (1.6 eV off, no better than no change), and oxynitrides, the interface's own dipole and the other properties are unchecked.", "properties": {"barrier for holes": {"bar": "missed, with an error in a change of 0.63 eV, where 0.5 was allowed and predicting no change gives 1.03", "least_change_taken_as_resolved": "0.65 eV"}}, "failed": {"barrier for electrons": "an error in a change of 1.63 eV, against a bar of 0.50 and 1.60 for predicting no change"}}, "known_limit": "Against 12 measured cases on GaN and SiC, ten of this method's conduction edges were within about 0.8 eV, as often high as low. MgO's was about 3 eV too low, and that of an oxide of Al and Ti 1.5 eV too high. So a change in the barrier for electrons between insulators was no better than predicting none. Where our DFT code holds a lanthanide's 4f shell in the core, it uses pslibrary's PAW files with an added f projector. That projector was set by agreement with VASP, so a repeat in VASP isn't wholly independent.", "caveats": ["The learned potential treated Nd as La. DFT has Nd with its 4f shell in the core, so the edges leave out any 4f levels.", "By our own rule, a cell is partly crystallised if its cations' strongest Bragg peak is over half a perfect crystal's. Glassy ones have 0.15 to 0.4 of it, and some lie between.", "The hybrid's gaps of these glasses can miss those of real films by about 2 eV either way. Silica's is 9.9 eV against a measured 8.9 (Afanas'ev and Stesmans, 2000), and MgO's barriers on GaN are 2.3 eV for holes and 0.1 for electrons, against a measured 1.2 and 2.8 (Supardan and colleagues, 2019)."], "against_photoemission": "This very pair wasn't compared. In the check's HfO₂ on 4H-SiC, the insulator's conduction edge over the channel's valence edge is 0.23 eV above one group's measured value, and the barrier for holes is 0.57 eV above one group's measured value. This design may miss by another amount.", "quench_ps": 13.8, "partly_crystallised": false, "strongest_bragg_peak_of_the_cations": 0.229, "barriers_ev": {"electrons": 0.848, "holes": 2.138}, "r2scan_gap_at_one_k_point_ev": 3.091, "largest_force_left_ev_angstrom": 0.065, "structure_from_learned_potential": {"lattice_angstrom": [[9.228, 5.328, 0.0], [-9.228, 5.328, 0.0], [0.0, 0.0, 46.205]], "sites_fractional": [["Si", 0.9993, 0.498, 0.5943], ["Si", 0.166, 0.8357, 0.5944], ["Si", 0.9956, 0.9971, 0.5946], ["Si", 0.1636, 0.3346, 0.5924], ["Si", 0.3341, 0.6734, 0.5949], ["Si", 0.3325, 0.1665, 0.5939], ["Si", 0.4936, 0.4986, 0.5939], ["Si", 0.6673, 0.8326, 0.5913], ["Si", 0.4996, 0.0029, 0.5922], ["Si", 0.6697, 0.3377, 0.591], ["Si", 0.8297, 0.6612, 0.5958], ["Si", 0.8328, 0.1645, 0.5918], ["C", 0.1652, 0.6681, 0.581], ["C", 0.3318, 0.0013, 0.5796], ["C", 0.165, 0.1652, 0.5808], ["C", 0.3305, 0.5035, 0.58], ["C", 0.5002, 0.8359, 0.5795], ["C", 0.4974, 0.3328, 0.5798], ["C", 0.6643, 0.6622, 0.5802], ["C", 0.8347, 0.9999, 0.5787], ["C", 0.6668, 0.1675, 0.5791], ["C", 0.8364, 0.5026, 0.5793], ["C", 0.9965, 0.8313, 0.5813], ["C", 0.9982, 0.333, 0.5789], ["Si", 0.1662, 0.6668, 0.5394], ["Si", 0.3328, 0.0003, 0.5387], ["Si", 0.1662, 0.1659, 0.5391], ["Si", 0.3329, 0.5012, 0.539], ["Si", 0.4996, 0.8335, 0.5386], ["Si", 0.499, 0.3331, 0.5387], ["Si", 0.6664, 0.6652, 0.5391], ["Si", 0.8343, 0.0001, 0.5383], ["Si", 0.6667, 0.1666, 0.5383], ["Si", 0.8345, 0.5013, 0.5387], ["Si", 0.9989, 0.8325, 0.5395], ["Si", 0.9997, 0.3336, 0.5384], ["C", 0.1667, 0.5, 0.5251], ["C", 0.3333, 0.8333, 0.5251], ["C", 0.1667, 1.0, 0.5251], ["C", 0.3333, 0.3333, 0.5251], ["C", 0.5, 0.6667, 0.5251], ["C", 0.5, 0.1667, 0.5251], ["C", 0.6667, 0.5, 0.5251], ["C", 0.8333, 0.8333, 0.5251], ["C", 0.6667, 1.0, 0.5251], ["C", 0.8333, 0.3333, 0.5251], ["C", 0.0, 0.6667, 0.5251], ["C", 0.0, 0.1667, 0.5251], ["Si", 0.1667, 0.5, 0.4841], ["Si", 0.3333, 0.8333, 0.4841], ["Si", 0.1667, 1.0, 0.4841], ["Si", 0.3333, 0.3333, 0.4841], ["Si", 0.5, 0.6667, 0.4841], ["Si", 0.5, 0.1667, 0.4841], ["Si", 0.6667, 0.5, 0.4841], ["Si", 0.8333, 0.8333, 0.4841], ["Si", 0.6667, 1.0, 0.4841], ["Si", 0.8333, 0.3333, 0.4841], ["Si", 0.0, 0.6667, 0.4841], ["Si", 0.0, 0.1667, 0.4841], ["C", 0.1667, 0.6667, 0.4705], ["C", 0.3333, 0.0, 0.4705], ["C", 0.1667, 0.1667, 0.4705], ["C", 0.3333, 0.5, 0.4705], ["C", 0.5, 0.8333, 0.4705], ["C", 0.5, 0.3333, 0.4705], ["C", 0.6667, 0.6667, 0.4705], ["C", 0.8333, 0.0, 0.4705], ["C", 0.6667, 0.1667, 0.4705], ["C", 0.8333, 0.5, 0.4705], ["C", 0.0, 0.8333, 0.4705], ["C", 0.0, 0.3333, 0.4705], ["Si", 0.1667, 0.6667, 0.4296], ["Si", 0.3333, 0.0, 0.4296], ["Si", 0.1667, 0.1667, 0.4296], ["Si", 0.3333, 0.5, 0.4296], ["Si", 0.5, 0.8333, 0.4296], ["Si", 0.5, 0.3333, 0.4296], ["Si", 0.6667, 0.6667, 0.4296], ["Si", 0.8333, 0.0, 0.4296], ["Si", 0.6667, 0.1667, 0.4296], ["Si", 0.8333, 0.5, 0.4296], ["Si", 0.0, 0.8333, 0.4296], ["Si", 0.0, 0.3333, 0.4296], ["C", 1.0, 0.5, 0.4161], ["C", 0.1667, 0.8333, 0.4161], ["C", 0.0, 0.0, 0.4161], ["C", 0.1667, 0.3333, 0.4161], ["C", 0.3333, 0.6667, 0.4161], ["C", 0.3333, 0.1667, 0.4161], ["C", 0.5, 0.5, 0.4161], ["C", 0.6667, 0.8333, 0.4161], ["C", 0.5, 1.0, 0.4161], ["C", 0.6667, 0.3333, 0.4161], ["C", 0.8333, 0.6667, 0.4161], ["C", 0.8333, 0.1667, 0.4161], ["Si", 1.0, 0.5, 0.3751], ["Si", 0.1667, 0.8333, 0.3751], ["Si", 0.0, 0.0, 0.3751], ["Si", 0.1667, 0.3333, 0.3751], ["Si", 0.3333, 0.6667, 0.3751], ["Si", 0.3333, 0.1667, 0.3751], ["Si", 0.5, 0.5, 0.3751], ["Si", 0.6667, 0.8333, 0.3751], ["Si", 0.5, 1.0, 0.3751], ["Si", 0.6667, 0.3333, 0.3751], ["Si", 0.8333, 0.6667, 0.3751], ["Si", 0.8333, 0.1667, 0.3751], ["C", 0.1667, 0.6667, 0.3615], ["C", 0.3333, 0.0, 0.3615], ["C", 0.1667, 0.1667, 0.3615], ["C", 0.3333, 0.5, 0.3615], ["C", 0.5, 0.8333, 0.3615], ["C", 0.5, 0.3333, 0.3615], ["C", 0.6667, 0.6667, 0.3615], ["C", 0.8333, 0.0, 0.3615], ["C", 0.6667, 0.1667, 0.3615], ["C", 0.8333, 0.5, 0.3615], ["C", 0.0, 0.8333, 0.3615], ["C", 0.0, 0.3333, 0.3615], ["H", 0.1667, 0.6667, 0.3383], ["H", 0.3333, 0.0, 0.3383], ["H", 0.1667, 0.1667, 0.3383], ["H", 0.3333, 0.5, 0.3383], ["H", 0.5, 0.8333, 0.3383], ["H", 0.5, 0.3333, 0.3383], ["H", 0.6667, 0.6667, 0.3383], ["H", 0.8333, 0.0, 0.3383], ["H", 0.6667, 0.1667, 0.3383], ["H", 0.8333, 0.5, 0.3383], ["H", 0.0, 0.8333, 0.3383], ["H", 0.0, 0.3333, 0.3383], ["Si", 0.9988, 0.5018, 0.0003], ["Si", 0.165, 0.8348, 0.9973], ["Si", 0.0014, 0.0027, 0.9986], ["Si", 0.1641, 0.3341, 0.999], ["Si", 0.3326, 0.6666, 0.0], ["Si", 0.3312, 0.1697, 0.9997], ["Si", 0.4984, 0.5037, 0.0008], ["Si", 0.6653, 0.8366, 0.0006], ["Si", 0.4975, 0.9999, 0.9987], ["Si", 0.6621, 0.3328, 0.0013], ["Si", 0.8324, 0.6724, 0.001], ["Si", 0.8294, 0.1703, 0.9992], ["C", 0.1659, 0.6697, 0.0128], ["C", 0.3312, 0.0007, 0.0119], ["C", 0.1647, 0.1677, 0.0132], ["C", 0.331, 0.5, 0.0136], ["C", 0.4983, 0.8355, 0.0135], ["C", 0.4981, 0.3357, 0.0138], ["C", 0.6657, 0.6695, 0.0141], ["C", 0.8345, 0.0044, 0.0124], ["C", 0.6629, 0.1666, 0.0135], ["C", 0.8302, 0.5021, 0.0133], ["C", 0.0008, 0.8364, 0.0128], ["C", 0.9975, 0.3344, 0.0132], ["Si", 0.1667, 0.6676, 0.054], ["Si", 0.3327, 0.9996, 0.0537], ["Si", 0.166, 0.1666, 0.0542], ["Si", 0.3326, 0.4997, 0.0544], ["Si", 0.4996, 0.8339, 0.0543], ["Si", 0.4995, 0.3336, 0.0547], ["Si", 0.6665, 0.6671, 0.0548], ["Si", 0.8342, 0.0013, 0.054], ["Si", 0.6659, 0.1662, 0.0545], ["Si", 0.8328, 0.5004, 0.0545], ["Si", 0.0008, 0.8342, 0.0542], ["Si", 0.9997, 0.3333, 0.0542], ["C", 0.1667, 0.5, 0.068], ["C", 0.3333, 0.8333, 0.068], ["C", 0.1667, 1.0, 0.068], ["C", 0.3333, 0.3333, 0.068], ["C", 0.5, 0.6667, 0.068], ["C", 0.5, 0.1667, 0.068], ["C", 0.6667, 0.5, 0.068], ["C", 0.8333, 0.8333, 0.068], ["C", 0.6667, 1.0, 0.068], ["C", 0.8333, 0.3333, 0.068], ["C", 0.0, 0.6667, 0.068], ["C", 0.0, 0.1667, 0.068], ["Si", 0.1667, 0.5, 0.109], ["Si", 0.3333, 0.8333, 0.109], ["Si", 0.1667, 1.0, 0.109], ["Si", 0.3333, 0.3333, 0.109], ["Si", 0.5, 0.6667, 0.109], ["Si", 0.5, 0.1667, 0.109], ["Si", 0.6667, 0.5, 0.109], ["Si", 0.8333, 0.8333, 0.109], ["Si", 0.6667, 1.0, 0.109], ["Si", 0.8333, 0.3333, 0.109], ["Si", 0.0, 0.6667, 0.109], ["Si", 0.0, 0.1667, 0.109], ["C", 0.1667, 0.6667, 0.1226], ["C", 0.3333, 0.0, 0.1226], ["C", 0.1667, 0.1667, 0.1226], ["C", 0.3333, 0.5, 0.1226], ["C", 0.5, 0.8333, 0.1226], ["C", 0.5, 0.3333, 0.1226], ["C", 0.6667, 0.6667, 0.1226], ["C", 0.8333, 0.0, 0.1226], ["C", 0.6667, 0.1667, 0.1226], ["C", 0.8333, 0.5, 0.1226], ["C", 0.0, 0.8333, 0.1226], ["C", 0.0, 0.3333, 0.1226], ["Si", 0.1667, 0.6667, 0.1635], ["Si", 0.3333, 0.0, 0.1635], ["Si", 0.1667, 0.1667, 0.1635], ["Si", 0.3333, 0.5, 0.1635], ["Si", 0.5, 0.8333, 0.1635], ["Si", 0.5, 0.3333, 0.1635], ["Si", 0.6667, 0.6667, 0.1635], ["Si", 0.8333, 0.0, 0.1635], ["Si", 0.6667, 0.1667, 0.1635], ["Si", 0.8333, 0.5, 0.1635], ["Si", 0.0, 0.8333, 0.1635], ["Si", 0.0, 0.3333, 0.1635], ["C", 1.0, 0.5, 0.177], ["C", 0.1667, 0.8333, 0.177], ["C", 0.0, 0.0, 0.177], ["C", 0.1667, 0.3333, 0.177], ["C", 0.3333, 0.6667, 0.177], ["C", 0.3333, 0.1667, 0.177], ["C", 0.5, 0.5, 0.177], ["C", 0.6667, 0.8333, 0.177], ["C", 0.5, 1.0, 0.177], ["C", 0.6667, 0.3333, 0.177], ["C", 0.8333, 0.6667, 0.177], ["C", 0.8333, 0.1667, 0.177], ["Si", 1.0, 0.5, 0.218], ["Si", 0.1667, 0.8333, 0.218], ["Si", 0.0, 0.0, 0.218], ["Si", 0.1667, 0.3333, 0.218], ["Si", 0.3333, 0.6667, 0.218], ["Si", 0.3333, 0.1667, 0.218], ["Si", 0.5, 0.5, 0.218], ["Si", 0.6667, 0.8333, 0.218], ["Si", 0.5, 1.0, 0.218], ["Si", 0.6667, 0.3333, 0.218], ["Si", 0.8333, 0.6667, 0.218], ["Si", 0.8333, 0.1667, 0.218], ["C", 0.1667, 0.6667, 0.2316], ["C", 0.3333, 0.0, 0.2316], ["C", 0.1667, 0.1667, 0.2316], ["C", 0.3333, 0.5, 0.2316], ["C", 0.5, 0.8333, 0.2316], ["C", 0.5, 0.3333, 0.2316], ["C", 0.6667, 0.6667, 0.2316], ["C", 0.8333, 0.0, 0.2316], ["C", 0.6667, 0.1667, 0.2316], ["C", 0.8333, 0.5, 0.2316], ["C", 0.0, 0.8333, 0.2316], ["C", 0.0, 0.3333, 0.2316], ["H", 0.1667, 0.6667, 0.2548], ["H", 0.3333, 0.0, 0.2548], ["H", 0.1667, 0.1667, 0.2548], ["H", 0.3333, 0.5, 0.2548], ["H", 0.5, 0.8333, 0.2548], ["H", 0.5, 0.3333, 0.2548], ["H", 0.6667, 0.6667, 0.2548], ["H", 0.8333, 0.0, 0.2548], ["H", 0.6667, 0.1667, 0.2548], ["H", 0.8333, 0.5, 0.2548], ["H", 0.0, 0.8333, 0.2548], ["H", 0.0, 0.3333, 0.2548], ["O", 0.9756, 0.9794, 0.7451], ["O", 0.7099, 0.0572, 0.8452], ["Hf", 0.5976, 0.6835, 0.7694], ["O", 0.4993, 0.1322, 0.8462], ["Hf", 0.8301, 0.5061, 0.9418], ["O", 0.3049, 0.8341, 0.75], ["O", 0.0336, 0.2406, 0.8816], ["Hf", 0.2781, 0.642, 0.7738], ["O", 0.6787, 0.346, 0.626], ["O", 0.2192, 0.7245, 0.8091], ["Nd", 0.3022, 0.7452, 0.9259], ["O", 0.7798, 0.3285, 0.675], ["O", 0.2962, 0.3344, 0.8437], ["O", 0.2371, 0.891, 0.684], ["Hf", 0.003, 0.5869, 0.8208], ["O", 0.5036, 0.4472, 0.7597], ["O", 0.4248, 0.6596, 0.7439], ["O", 0.9304, 0.2103, 0.7332], ["O", 0.1028, 0.9631, 0.8951], ["Hf", 0.1548, 0.7253, 0.7169], ["Hf", 0.4523, 0.0466, 0.7622], ["O", 0.9843, 0.6557, 0.9155], ["O", 0.8266, 0.8342, 0.9159], ["O", 0.1007, 0.5006, 0.8493], ["Hf", 0.0618, 0.9187, 0.777], ["O", 0.0245, 0.0246, 0.8139], ["Hf", 0.0012, 0.8675, 0.8502], ["O", 0.663, 0.8306, 0.9657], ["O", 0.1121, 0.317, 0.6809], ["Hf", 0.551, 0.2028, 0.6545], ["O", 0.8217, 0.3542, 0.9134], ["O", 0.1584, 0.8364, 0.9612], ["O", 0.0387, 0.782, 0.7431], ["O", 0.8443, 0.1984, 0.7971], ["Hf", 0.9566, 0.354, 0.7636], ["O", 0.1423, 0.4271, 0.7866], ["O", 0.3356, 0.6654, 0.9649], ["Hf", 0.4514, 0.3393, 0.9357], ["O", 0.8829, 0.4767, 0.7865], ["O", 0.8151, 0.8861, 0.8548], ["Hf", 0.9537, 0.3106, 0.6558], ["O", 0.6984, 0.0445, 0.9086], ["O", 0.9798, 0.9443, 0.688], ["O", 0.5372, 0.0648, 0.6839], ["Hf", 0.6441, 0.156, 0.9348], ["O", 0.6825, 0.5148, 0.7163], ["Hf", 0.6449, 0.6939, 0.9353], ["O", 0.3161, 0.7039, 0.6939], ["O", 0.3435, 0.7028, 0.6298], ["Hf", 0.1491, 0.9835, 0.6599], ["O", 0.8374, 0.1573, 0.6273], ["Nd", 0.3379, 0.1698, 0.8721], ["O", 0.578, 0.853, 0.674], ["Hf", 0.6859, 0.2191, 0.823], ["O", 0.0083, 0.9992, 0.9623], ["O", 0.8342, 0.6806, 0.9643], ["O", 0.1553, 0.3269, 0.9641], ["Hf", 0.0121, 0.8567, 0.9314], ["O", 0.4034, 0.4886, 0.6916], ["O", 0.5035, 0.0045, 0.9626], ["Hf", 0.3743, 0.911, 0.8334], ["O", 0.4951, 0.1945, 0.9146], ["O", 0.1536, 0.5272, 0.9032], ["O", 0.4201, 0.5969, 0.7963], ["Hf", 0.2059, 0.4103, 0.8721], ["O", 0.6831, 0.7883, 0.73], ["O", 0.4663, 0.4804, 0.6287], ["O", 0.5278, 0.3545, 0.6746], ["O", 0.9909, 0.9888, 0.6313], ["Hf", 0.3918, 0.8515, 0.6613], ["O", 0.8236, 0.6427, 0.6312], ["Hf", 0.5048, 0.6947, 0.7033], ["O", 0.2497, 0.1732, 0.6842], ["O", 0.841, 0.1011, 0.6834], ["O", 0.2681, 0.0585, 0.7778], ["O", 0.5031, 0.986, 0.7998], ["O", 0.3316, 0.1663, 0.6316], ["O", 0.3206, 0.345, 0.9056], ["O", 0.9772, 0.6694, 0.8603], ["Hf", 0.6977, 0.4333, 0.7589], ["O", 0.4953, 0.0172, 0.6281], ["Hf", 0.8513, 0.7516, 0.7219], ["O", 0.5962, 0.2649, 0.7884], ["Hf", 0.0562, 0.1468, 0.713], ["O", 0.2363, 0.2661, 0.7371], ["O", 0.1547, 0.33, 0.628], ["Hf", 0.7621, 0.5367, 0.6702], ["O", 0.2165, 0.9541, 0.8445], ["Nd", 0.2975, 0.3291, 0.7918], ["O", 0.8245, 0.3976, 0.8455], ["O", 0.7981, 0.348, 0.7364], ["Hf", 0.7906, 0.9113, 0.6613], ["Hf", 0.7224, 0.162, 0.7116], ["O", 0.4447, 0.8425, 0.8659], ["O", 0.6834, 0.8393, 0.6256], ["Hf", 0.8312, 0.0179, 0.8164], ["Hf", 0.311, 0.3544, 0.6575], ["O", 0.7066, 0.8565, 0.7936], ["O", 0.9458, 0.6515, 0.6933], ["O", 0.6519, 0.5088, 0.9215], ["O", 0.725, 0.7115, 0.68], ["O", 0.8142, 0.1739, 0.9634], ["O", 0.7755, 0.6553, 0.7642], ["O", 0.9965, 0.4778, 0.6296], ["O", 0.5273, 0.7281, 0.9069], ["O", 0.3378, 0.1875, 0.9647], ["O", 0.9854, 0.5033, 0.9653], ["Hf", 0.9664, 0.497, 0.8829], ["Hf", 0.4374, 0.3449, 0.7184], ["O", 0.658, 0.3289, 0.9645], ["O", 0.509, 0.2201, 0.7336], ["O", 0.9808, 0.764, 0.8106], ["O", 0.1793, 0.8583, 0.6297], ["Nd", 0.9983, 0.1886, 0.9306], ["Hf", 0.6503, 0.9005, 0.8781], ["O", 0.1101, 0.5511, 0.7426], ["O", 0.6055, 0.028, 0.7411], ["O", 0.5041, 0.5104, 0.9649]]}, "structure_after_r2scan": {"lattice_angstrom": [[9.228, 5.328, 0.0], [-9.228, 5.328, 0.0], [0.0, 0.0, 46.205]], "sites_fractional": [["Si", 0.0023, 0.4961, 0.5951], ["Si", 0.1656, 0.832, 0.5932], ["Si", 0.9994, 0.9972, 0.5946], ["Si", 0.1664, 0.3326, 0.5919], ["Si", 0.3372, 0.6722, 0.595], ["Si", 0.331, 0.164, 0.5937], ["Si", 0.4961, 0.4972, 0.5943], ["Si", 0.6702, 0.8333, 0.5921], ["Si", 0.4995, 0.0002, 0.5925], ["Si", 0.6719, 0.341, 0.5917], ["Si", 0.8342, 0.663, 0.5955], ["Si", 0.8303, 0.165, 0.5921], ["C", 0.1672, 0.6654, 0.581], ["C", 0.3327, 0.9994, 0.5797], ["C", 0.1659, 0.1645, 0.58], ["C", 0.3329, 0.5024, 0.5803], ["C", 0.5028, 0.8353, 0.5797], ["C", 0.4987, 0.3319, 0.5802], ["C", 0.6661, 0.6625, 0.5807], ["C", 0.8362, 0.0013, 0.5795], ["C", 0.6654, 0.1682, 0.5795], ["C", 0.8396, 0.5029, 0.5796], ["C", 0.9981, 0.8315, 0.5805], ["C", 0.9991, 0.3309, 0.5794], ["Si", 0.1663, 0.6659, 0.5394], ["Si", 0.3332, 0.0001, 0.5387], ["Si", 0.1661, 0.1656, 0.5388], ["Si", 0.3334, 0.5011, 0.5391], ["Si", 0.5001, 0.8334, 0.5388], ["Si", 0.4993, 0.3328, 0.5389], ["Si", 0.6665, 0.6652, 0.5393], ["Si", 0.8346, 0.0005, 0.5386], ["Si", 0.6662, 0.1668, 0.5385], ["Si", 0.8354, 0.5014, 0.5389], ["Si", 0.9989, 0.8326, 0.5392], ["Si", 0.9998, 0.3331, 0.5386], ["C", 0.1667, 0.5, 0.5251], ["C", 0.3333, 0.8333, 0.5251], ["C", 0.1667, 1.0, 0.5251], ["C", 0.3333, 0.3333, 0.5251], ["C", 0.5, 0.6667, 0.5251], ["C", 0.5, 0.1667, 0.5251], ["C", 0.6667, 0.5, 0.5251], ["C", 0.8333, 0.8333, 0.5251], ["C", 0.6667, 1.0, 0.5251], ["C", 0.8333, 0.3333, 0.5251], ["C", 0.0, 0.6667, 0.5251], ["C", 0.0, 0.1667, 0.5251], ["Si", 0.1667, 0.5, 0.4841], ["Si", 0.3333, 0.8333, 0.4841], ["Si", 0.1667, 1.0, 0.4841], ["Si", 0.3333, 0.3333, 0.4841], ["Si", 0.5, 0.6667, 0.4841], ["Si", 0.5, 0.1667, 0.4841], ["Si", 0.6667, 0.5, 0.4841], ["Si", 0.8333, 0.8333, 0.4841], ["Si", 0.6667, 1.0, 0.4841], ["Si", 0.8333, 0.3333, 0.4841], ["Si", 0.0, 0.6667, 0.4841], ["Si", 0.0, 0.1667, 0.4841], ["C", 0.1667, 0.6667, 0.4705], ["C", 0.3333, 0.0, 0.4705], ["C", 0.1667, 0.1667, 0.4705], ["C", 0.3333, 0.5, 0.4705], ["C", 0.5, 0.8333, 0.4705], ["C", 0.5, 0.3333, 0.4705], ["C", 0.6667, 0.6667, 0.4705], ["C", 0.8333, 0.0, 0.4705], ["C", 0.6667, 0.1667, 0.4705], ["C", 0.8333, 0.5, 0.4705], ["C", 0.0, 0.8333, 0.4705], ["C", 0.0, 0.3333, 0.4705], ["Si", 0.1667, 0.6667, 0.4296], ["Si", 0.3333, 0.0, 0.4296], ["Si", 0.1667, 0.1667, 0.4296], ["Si", 0.3333, 0.5, 0.4296], ["Si", 0.5, 0.8333, 0.4296], ["Si", 0.5, 0.3333, 0.4296], ["Si", 0.6667, 0.6667, 0.4296], ["Si", 0.8333, 0.0, 0.4296], ["Si", 0.6667, 0.1667, 0.4296], ["Si", 0.8333, 0.5, 0.4296], ["Si", 0.0, 0.8333, 0.4296], ["Si", 0.0, 0.3333, 0.4296], ["C", 1.0, 0.5, 0.4161], ["C", 0.1667, 0.8333, 0.4161], ["C", 0.0, 0.0, 0.4161], ["C", 0.1667, 0.3333, 0.4161], ["C", 0.3333, 0.6667, 0.4161], ["C", 0.3333, 0.1667, 0.4161], ["C", 0.5, 0.5, 0.4161], ["C", 0.6667, 0.8333, 0.4161], ["C", 0.5, 1.0, 0.4161], ["C", 0.6667, 0.3333, 0.4161], ["C", 0.8333, 0.6667, 0.4161], ["C", 0.8333, 0.1667, 0.4161], ["Si", 1.0, 0.5, 0.3751], ["Si", 0.1667, 0.8333, 0.3751], ["Si", 0.0, 0.0, 0.3751], ["Si", 0.1667, 0.3333, 0.3751], ["Si", 0.3333, 0.6667, 0.3751], ["Si", 0.3333, 0.1667, 0.3751], ["Si", 0.5, 0.5, 0.3751], ["Si", 0.6667, 0.8333, 0.3751], ["Si", 0.5, 1.0, 0.3751], ["Si", 0.6667, 0.3333, 0.3751], ["Si", 0.8333, 0.6667, 0.3751], ["Si", 0.8333, 0.1667, 0.3751], ["C", 0.1667, 0.6667, 0.3615], ["C", 0.3333, 0.0, 0.3615], ["C", 0.1667, 0.1667, 0.3615], ["C", 0.3333, 0.5, 0.3615], ["C", 0.5, 0.8333, 0.3615], ["C", 0.5, 0.3333, 0.3615], ["C", 0.6667, 0.6667, 0.3615], ["C", 0.8333, 0.0, 0.3615], ["C", 0.6667, 0.1667, 0.3615], ["C", 0.8333, 0.5, 0.3615], ["C", 0.0, 0.8333, 0.3615], ["C", 0.0, 0.3333, 0.3615], ["H", 0.1667, 0.6667, 0.3383], ["H", 0.3333, 0.0, 0.3383], ["H", 0.1667, 0.1667, 0.3383], ["H", 0.3333, 0.5, 0.3383], ["H", 0.5, 0.8333, 0.3383], ["H", 0.5, 0.3333, 0.3383], ["H", 0.6667, 0.6667, 0.3383], ["H", 0.8333, 0.0, 0.3383], ["H", 0.6667, 0.1667, 0.3383], ["H", 0.8333, 0.5, 0.3383], ["H", 0.0, 0.8333, 0.3383], ["H", 0.0, 0.3333, 0.3383], ["Si", 0.9996, 0.4997, 0.0005], ["Si", 0.1668, 0.8332, 0.9975], ["Si", 0.0026, 0.9997, 0.9986], ["Si", 0.1634, 0.3311, 0.9987], ["Si", 0.3329, 0.6648, 0.9995], ["Si", 0.3323, 0.1678, 0.9996], ["Si", 0.4987, 0.5006, 0.0005], ["Si", 0.6656, 0.834, 0.0006], ["Si", 0.4989, 0.9976, 0.9986], ["Si", 0.6637, 0.3309, 0.0008], ["Si", 0.8337, 0.6694, 0.0007], ["Si", 0.8315, 0.1683, 0.9999], ["C", 0.1668, 0.6678, 0.0127], ["C", 0.3328, 0.9994, 0.0119], ["C", 0.1657, 0.1657, 0.0131], ["C", 0.3313, 0.4978, 0.0131], ["C", 0.4989, 0.8333, 0.0134], ["C", 0.4994, 0.3338, 0.0136], ["C", 0.6664, 0.667, 0.0138], ["C", 0.8354, 0.0018, 0.0124], ["C", 0.6641, 0.1649, 0.0133], ["C", 0.8308, 0.5, 0.0134], ["C", 0.0014, 0.8338, 0.0128], ["C", 0.9986, 0.333, 0.0135], ["Si", 0.1669, 0.6673, 0.0539], ["Si", 0.333, 0.9993, 0.0537], ["Si", 0.1662, 0.1663, 0.054], ["Si", 0.3326, 0.4992, 0.0541], ["Si", 0.4995, 0.8335, 0.0542], ["Si", 0.4998, 0.3334, 0.0545], ["Si", 0.6665, 0.6665, 0.0546], ["Si", 0.8343, 0.0007, 0.054], ["Si", 0.6659, 0.166, 0.0544], ["Si", 0.8325, 0.4999, 0.0545], ["Si", 0.0007, 0.8337, 0.0541], ["Si", 0.9999, 0.3331, 0.0543], ["C", 0.1667, 0.5, 0.068], ["C", 0.3333, 0.8333, 0.068], ["C", 0.1667, 1.0, 0.068], ["C", 0.3333, 0.3333, 0.068], ["C", 0.5, 0.6667, 0.068], ["C", 0.5, 0.1667, 0.068], ["C", 0.6667, 0.5, 0.068], ["C", 0.8333, 0.8333, 0.068], ["C", 0.6667, 1.0, 0.068], ["C", 0.8333, 0.3333, 0.068], ["C", 0.0, 0.6667, 0.068], ["C", 0.0, 0.1667, 0.068], ["Si", 0.1667, 0.5, 0.109], ["Si", 0.3333, 0.8333, 0.109], ["Si", 0.1667, 1.0, 0.109], ["Si", 0.3333, 0.3333, 0.109], ["Si", 0.5, 0.6667, 0.109], ["Si", 0.5, 0.1667, 0.109], ["Si", 0.6667, 0.5, 0.109], ["Si", 0.8333, 0.8333, 0.109], ["Si", 0.6667, 1.0, 0.109], ["Si", 0.8333, 0.3333, 0.109], ["Si", 0.0, 0.6667, 0.109], ["Si", 0.0, 0.1667, 0.109], ["C", 0.1667, 0.6667, 0.1226], ["C", 0.3333, 0.0, 0.1226], ["C", 0.1667, 0.1667, 0.1226], ["C", 0.3333, 0.5, 0.1226], ["C", 0.5, 0.8333, 0.1226], ["C", 0.5, 0.3333, 0.1226], ["C", 0.6667, 0.6667, 0.1226], ["C", 0.8333, 0.0, 0.1226], ["C", 0.6667, 0.1667, 0.1226], ["C", 0.8333, 0.5, 0.1226], ["C", 0.0, 0.8333, 0.1226], ["C", 0.0, 0.3333, 0.1226], ["Si", 0.1667, 0.6667, 0.1635], ["Si", 0.3333, 0.0, 0.1635], ["Si", 0.1667, 0.1667, 0.1635], ["Si", 0.3333, 0.5, 0.1635], ["Si", 0.5, 0.8333, 0.1635], ["Si", 0.5, 0.3333, 0.1635], ["Si", 0.6667, 0.6667, 0.1635], ["Si", 0.8333, 0.0, 0.1635], ["Si", 0.6667, 0.1667, 0.1635], ["Si", 0.8333, 0.5, 0.1635], ["Si", 0.0, 0.8333, 0.1635], ["Si", 0.0, 0.3333, 0.1635], ["C", 1.0, 0.5, 0.177], ["C", 0.1667, 0.8333, 0.177], ["C", 0.0, 0.0, 0.177], ["C", 0.1667, 0.3333, 0.177], ["C", 0.3333, 0.6667, 0.177], ["C", 0.3333, 0.1667, 0.177], ["C", 0.5, 0.5, 0.177], ["C", 0.6667, 0.8333, 0.177], ["C", 0.5, 1.0, 0.177], ["C", 0.6667, 0.3333, 0.177], ["C", 0.8333, 0.6667, 0.177], ["C", 0.8333, 0.1667, 0.177], ["Si", 1.0, 0.5, 0.218], ["Si", 0.1667, 0.8333, 0.218], ["Si", 0.0, 0.0, 0.218], ["Si", 0.1667, 0.3333, 0.218], ["Si", 0.3333, 0.6667, 0.218], ["Si", 0.3333, 0.1667, 0.218], ["Si", 0.5, 0.5, 0.218], ["Si", 0.6667, 0.8333, 0.218], ["Si", 0.5, 1.0, 0.218], ["Si", 0.6667, 0.3333, 0.218], ["Si", 0.8333, 0.6667, 0.218], ["Si", 0.8333, 0.1667, 0.218], ["C", 0.1667, 0.6667, 0.2316], ["C", 0.3333, 0.0, 0.2316], ["C", 0.1667, 0.1667, 0.2316], ["C", 0.3333, 0.5, 0.2316], ["C", 0.5, 0.8333, 0.2316], ["C", 0.5, 0.3333, 0.2316], ["C", 0.6667, 0.6667, 0.2316], ["C", 0.8333, 0.0, 0.2316], ["C", 0.6667, 0.1667, 0.2316], ["C", 0.8333, 0.5, 0.2316], ["C", 0.0, 0.8333, 0.2316], ["C", 0.0, 0.3333, 0.2316], ["H", 0.1667, 0.6667, 0.2548], ["H", 0.3333, 0.0, 0.2548], ["H", 0.1667, 0.1667, 0.2548], ["H", 0.3333, 0.5, 0.2548], ["H", 0.5, 0.8333, 0.2548], ["H", 0.5, 0.3333, 0.2548], ["H", 0.6667, 0.6667, 0.2548], ["H", 0.8333, 0.0, 0.2548], ["H", 0.6667, 0.1667, 0.2548], ["H", 0.8333, 0.5, 0.2548], ["H", 0.0, 0.8333, 0.2548], ["H", 0.0, 0.3333, 0.2548], ["O", 0.0077, 0.9615, 0.7455], ["O", 0.741, 0.0385, 0.8463], ["Hf", 0.6268, 0.6547, 0.7695], ["O", 0.5248, 0.1184, 0.8463], ["Hf", 0.8392, 0.5024, 0.9401], ["O", 0.3372, 0.814, 0.7495], ["O", 0.0328, 0.2697, 0.8861], ["Hf", 0.3074, 0.6179, 0.7739], ["O", 0.6888, 0.3605, 0.6268], ["O", 0.2527, 0.7067, 0.8088], ["Nd", 0.3435, 0.7508, 0.9234], ["O", 0.8234, 0.3172, 0.6765], ["O", 0.2975, 0.2995, 0.8445], ["O", 0.2659, 0.8733, 0.6828], ["Hf", 0.0344, 0.5673, 0.821], ["O", 0.5343, 0.4215, 0.7604], ["O", 0.4541, 0.6362, 0.7443], ["O", 0.9613, 0.1874, 0.733], ["O", 0.1219, 0.9567, 0.8948], ["Hf", 0.1851, 0.7059, 0.7169], ["Hf", 0.4854, 0.0244, 0.7629], ["O", 0.99, 0.6538, 0.9152], ["O", 0.8358, 0.8413, 0.9155], ["O", 0.1334, 0.4849, 0.8475], ["Hf", 0.0928, 0.8988, 0.7771], ["O", 0.0506, 0.0024, 0.8135], ["Hf", 0.0267, 0.8432, 0.8501], ["O", 0.6645, 0.8263, 0.9656], ["O", 0.1395, 0.2993, 0.6813], ["Hf", 0.6333, 0.1921, 0.6539], ["O", 0.8329, 0.3449, 0.914], ["O", 0.1617, 0.8369, 0.9614], ["O", 0.0705, 0.7645, 0.7426], ["O", 0.8718, 0.1738, 0.7971], ["Hf", 0.9856, 0.3302, 0.764], ["O", 0.1745, 0.4002, 0.785], ["O", 0.3367, 0.6638, 0.9647], ["Hf", 0.4612, 0.3308, 0.9356], ["O", 0.9147, 0.454, 0.7867], ["O", 0.8452, 0.8691, 0.8553], ["Hf", 0.9864, 0.301, 0.655], ["O", 0.7136, 0.0372, 0.9099], ["O", 0.0062, 0.9236, 0.6879], ["O", 0.5727, 0.0464, 0.6849], ["Hf", 0.6538, 0.1502, 0.935], ["O", 0.7074, 0.4886, 0.7159], ["Hf", 0.6603, 0.6888, 0.9369], ["O", 0.3444, 0.6821, 0.6942], ["O", 0.3537, 0.6983, 0.6301], ["Hf", 0.1747, 0.9702, 0.6595], ["O", 0.8194, 0.1672, 0.6281], ["Nd", 0.3551, 0.1502, 0.8723], ["O", 0.6069, 0.8325, 0.6769], ["Hf", 0.7139, 0.1961, 0.8236], ["O", 0.0093, 0.9934, 0.9623], ["O", 0.8361, 0.6748, 0.9638], ["O", 0.1483, 0.3179, 0.9639], ["Hf", 0.0253, 0.8512, 0.9311], ["O", 0.4361, 0.4612, 0.691], ["O", 0.5089, 0.0016, 0.9624], ["Hf", 0.4038, 0.8962, 0.8343], ["O", 0.503, 0.1846, 0.9142], ["O", 0.1929, 0.5454, 0.9005], ["O", 0.4478, 0.5685, 0.7964], ["Hf", 0.228, 0.3972, 0.8731], ["O", 0.7114, 0.761, 0.7307], ["O", 0.4722, 0.4751, 0.6294], ["O", 0.5665, 0.3171, 0.6745], ["O", 0.9991, 0.9886, 0.6312], ["Hf", 0.4269, 0.8398, 0.6632], ["O", 0.8366, 0.6546, 0.6312], ["Hf", 0.5319, 0.6666, 0.7037], ["O", 0.2803, 0.1585, 0.6859], ["O", 0.8683, 0.0821, 0.6806], ["O", 0.2998, 0.035, 0.7792], ["O", 0.5375, 0.9686, 0.8012], ["O", 0.3135, 0.1568, 0.6304], ["O", 0.3284, 0.3265, 0.9046], ["O", 0.0042, 0.6461, 0.8602], ["Hf", 0.7266, 0.4079, 0.7589], ["O", 0.5006, 0.0088, 0.6288], ["Hf", 0.879, 0.7247, 0.7219], ["O", 0.6276, 0.243, 0.7888], ["Hf", 0.0918, 0.1257, 0.7141], ["O", 0.269, 0.2416, 0.7383], ["O", 0.1612, 0.3242, 0.6279], ["Hf", 0.7823, 0.5214, 0.6681], ["O", 0.243, 0.9322, 0.8468], ["Nd", 0.3279, 0.3085, 0.7909], ["O", 0.8551, 0.3756, 0.8455], ["O", 0.8272, 0.3225, 0.7367], ["Hf", 0.8137, 0.887, 0.6607], ["Hf", 0.7562, 0.1365, 0.7128], ["O", 0.4773, 0.8365, 0.8673], ["O", 0.6904, 0.8439, 0.6266], ["Hf", 0.8557, 0.9915, 0.8166], ["Hf", 0.3225, 0.3321, 0.6565], ["O", 0.7333, 0.8249, 0.7947], ["O", 0.9691, 0.6322, 0.6924], ["O", 0.6585, 0.5032, 0.921], ["O", 0.7429, 0.6859, 0.6808], ["O", 0.8192, 0.1703, 0.964], ["O", 0.8078, 0.6302, 0.7642], ["O", 0.0039, 0.4712, 0.6304], ["O", 0.5416, 0.7179, 0.9078], ["O", 0.3409, 0.1842, 0.9645], ["O", 0.984, 0.4977, 0.9657], ["Hf", 0.99, 0.4677, 0.883], ["Hf", 0.4688, 0.3139, 0.7162], ["O", 0.6603, 0.3252, 0.9639], ["O", 0.5397, 0.1939, 0.7344], ["O", 0.0135, 0.745, 0.8105], ["O", 0.1709, 0.8442, 0.6282], ["Nd", 0.9884, 0.1675, 0.9327], ["Hf", 0.6858, 0.8911, 0.8804], ["O", 0.1382, 0.5321, 0.7428], ["O", 0.6418, 0.0059, 0.7427], ["O", 0.5083, 0.5041, 0.9645]]}, "definitions": "The barrier for holes is the channel's valence edge less the insulator's, and that for electrons is the insulator's conduction edge less the channel's. By our own rule, the glass's valence edge passes over one filled level for every 20 anions, which in oxides usually puts it 0.2 to 0.7 eV under the highest, and with nitrogen can put it further. Its conduction edge passes over up to as many empty levels that are spread over fewer than ten atoms.", "run_times": ["r²SCAN and HSE06 on the channel's crystal in our DFT code (8 atoms): 8 s on 16 vCPUs (Intel Xeon).", "melt, quench and vibrations of the glass with PET-MAD, 6 runs (106 atoms): 1,720 to 1,969 s each on 4 vCPUs (AMD EPYC).", "r²SCAN relaxation of the glass in our DFT code, 6 runs (106 atoms): 198 to 349 s each on 16 vCPUs (AMD EPYC, Intel Xeon).", "levels of the glass in our DFT code, once with HSE06 and twice with dielectric-dependent PBE0, 6 runs (106 atoms): 651 to 879 s each on 16 vCPUs (AMD EPYC, Intel Xeon).", "melt and quench of the insulator on the channel with PET-MAD, 10 runs (286 atoms): 740 to 1,681 s each on 16 vCPUs (AMD EPYC, Intel Xeon).", "r²SCAN relaxation of the stack in our DFT code, 10 runs (382 atoms): 349 to 724 s each on 16 vCPUs (AMD EPYC, Intel Xeon)."]}